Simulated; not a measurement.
{"formula": "Ni(OH)2", "space_group": "P-3m1", "property": "infrared spectrum", "method": {"name": "r²SCAN+U+rVV10 (U = 2.4 eV on Ni), from the harmonic vibrations at Γ and the Born charges, with those charges from Berry phases, and with the electronic permittivity in HSE06", "program": "dft", "known_error": "In our tests of r²SCAN on 200 measured infrared and Raman lines of 41 crystals, half of the frequencies were within 1.6% and nine in ten within 7%, soft ones worst, but no intensity was compared with a measurement; none of those tests was on a magnet."}, "notes": ["In our tests HSE06's electronic permittivity was 5% below the measured one in MnO, and 7 to 25% below PBEsol+U's in four oxides.", "By symmetry, the optical modes are 2A1g + 2Eg, seen in Raman spectra alone; and 2A2u + 2Eu, seen in infrared spectra alone.", "Only a few kinds of bond are examined in naming a mode's motion, so it may also stretch others.", "The lines are at their harmonic, transverse frequencies. Stability away from Γ wasn't calculated. Intensities are areas, averaged over directions and for a mole of the formula as it's written. A relative one has the largest as 100, and is null where symmetry forbids the line. Brackets give the direction of the field that is absorbed. Only the main shares of the kinetic energy are given.", "Harmonic stretches of bonds to H lie several per cent above the real ones.", "The remaining notes are on the crystal's structure and ground state.", "In our tests on oxides of divalent Mn or Ni, the gap in r²SCAN with a U was mostly too narrow, by up to 1.8 eV.", "r²SCAN+U+rVV10 can choose the wrong magnetic order, or give one to a crystal that really has none."], "values": {"infrared_active_lines": 4, "strongest_line_cm-1": 514, "its_intensity_km_per_mol": 1065, "total_intensity_km_per_mol": 1916, "highest_polar_longitudinal_frequency_cm-1": 3798, "lines": [{"frequency_cm-1": 329, "symmetry": "Eg", "relative_intensity": null, "raman_active": true, "kinetic_energy": "O 98%", "motion": "shifts OH groups"}, {"frequency_cm-1": 355, "symmetry": "Eu (⊥ c)", "relative_intensity": 17, "raman_active": false, "kinetic_energy": "O 49%, Ni 35%, H 17%", "motion": "shifts OH groups"}, {"frequency_cm-1": 423, "symmetry": "A2u (∥ c)", "relative_intensity": 12, "raman_active": false, "kinetic_energy": "O 60%, Ni 37%", "motion": "shifts OH groups"}, {"frequency_cm-1": 468, "symmetry": "A1g", "relative_intensity": null, "raman_active": true, "kinetic_energy": "O 94%", "motion": "shifts OH groups"}, {"frequency_cm-1": 514, "symmetry": "Eu (⊥ c)", "relative_intensity": 100, "raman_active": false, "kinetic_energy": "H 81%, O 17%", "motion": "turns OH groups"}, {"frequency_cm-1": 926, "symmetry": "Eg", "relative_intensity": null, "raman_active": true, "kinetic_energy": "H 98%", "motion": "turns OH groups"}, {"frequency_cm-1": 3725, "symmetry": "A1g", "relative_intensity": null, "raman_active": true, "kinetic_energy": "H 94%", "motion": "stretches O–H"}, {"frequency_cm-1": 3766, "symmetry": "A2u (∥ c)", "relative_intensity": 52, "raman_active": false, "kinetic_energy": "H 94%", "motion": "stretches O–H"}]}, "structure": {"cell": {"a": 3.124, "c": 4.474}, "sites": [["Ni", "1a", 0, 0, 0], ["O", "2d", "1/3", "2/3", 0.2267], ["H", "2d", "1/3", "2/3", 0.4421]], "relaxed_in": "r²SCAN+U+rVV10 (U = 2.4 eV on Ni)", "starting_structure": "a calculated one from the Materials Project"}, "measured": ["The measured highest infrared-active phonon that isn't an LO mode is 3639 cm⁻¹, at 295 K, by infrared spectroscopy (quoted by Mockenhaupt, thesis, 1999).", "A measured frequency includes anharmonicity, which a harmonic one leaves out, and a mode that the measurement doesn't see can lie higher."], "ground_state": {"method": "r²SCAN+U+rVV10", "program": "dft", "energy_above_hull_meV_per_atom": 0, "magnetic_order": "antiferromagnetic"}, "notes_on_the_results": {"notes": ["The Born charges, as means over directions and each element's atoms, are 1.97 for Ni, −1.40 for O and 0.41 for H."]}, "run_times": {"this_property": ["r²SCAN+U+rVV10 finite-difference Γ-point phonons with their ground state (10 atoms, 144 k-points, spin-polarised): 5.6 min on 16 vCPUs (Intel Xeon).", "r²SCAN+U+rVV10 single point with Berry-phase polarisation, 6 runs (10 atoms, 192 k-points, spin-polarised): 19 to 98 s each on 4 vCPUs, summing to 5.2 min.", "HSE06 single point (10 atoms, 36 k-points, spin-polarised): 8 s on 16 vCPUs (AMD EPYC).", "HSE06 DFPT permittivity and Born charges with their ground state (10 atoms, 36 k-points, 36-point k-mesh for the field's response in a reduced basis, 640-point k-mesh for the sum of the electric susceptibility, 4×4×4 k-mesh for the exact exchange in that response, spin-polarised): 19 min on 32 vCPUs (AMD EPYC).", "Together these used 12 vCPU-hours."]}}